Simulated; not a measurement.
{"defect": "La in place of Hf", "place": "4.5 Å from the electrode's outer plane at interface 1, in the monoclinic HfO₂", "stack": "monoclinic HfO₂(010) between TiN(001) electrodes", "series": ["La in place of the oxide's cation, in a stack of monoclinic HfO₂(010) between TiN(001) electrodes, by its depth"], "model": "The clean cell has 288 atoms and an area of 107 Å², with sides of 10.6 and 10.7 Å. It repeats the electrode and the oxide with no vacuum, so it's a shorted capacitor with two interfaces, whose outer planes of metal are 21.5 Å apart. The electrode is 5 atomic planes of rock-salt TiN(001). It's strained by +2.5% and −3.0% in the plane, to fit the oxide, which has r²SCAN's lattice. The oxide has its exact formula, with no further oxygen for the electrode. From interface 1 to 2, its planes of 8 cations have 12, 12, 16, 16, 16, 16, 13 and 11 O atoms before, between and after them. The electrode has drawn O outwards, so that the oxide's outer layers are rebuilt and have O vacancies of their own. The learned potential PET-MAD annealed its faces from 2200 K, with springs that kept the electrode whole and the layers from mixing. r²SCAN took the lowest of 3 such stacks, tried 14 local disturbances on it (none of the last round lowered it by over 0.06 eV), and relaxed its atoms and period. It is one model, and a real interface has many structures. ", "method": "Plane-wave PAW DFT, with waves that fade out about a cutoff of 510 eV and end at 561, a shifted 2×2×1 k-mesh and 0.2 eV of Gaussian smearing, extrapolated to none. The meta-GGA r²SCAN and the screened hybrid HSE06 each relaxed all the atoms, and the meta-GGA LAK is a single point on r²SCAN's structures. Each functional's last run had a search for lower electronic states, and a free spin unless a note says otherwise. A hybrid gives the oxide the widest gap of these, and is the least suited to the metal. The learned potential PET-MAD relaxed 14 starts at this site. r²SCAN relaxed 3 of the resulting forms, and then the lowest with its ions moved as for a higher and a lower charge. HSE06 began from r²SCAN's lowest, from any near rival of another charge, and with those moves if a level lay near the Fermi level. Before r²SCAN's lowest form was chosen, another learned potential relaxed 64 distortions of the best so far, and r²SCAN relaxed 1 of the new forms that it gave. The lattice is the clean stack's. Every formation energy includes r²SCAN's step to a 4×4×1 mesh, which is +0.01 eV. The oxide's band edges are its bulk's in the same functional, lined up by the potential at its inner atoms. The cell is neutral, so any charge on the defect comes from the electrodes, whose Fermi level sets it. Every value is for this cell's 9.4 × 10¹³ defects per cm², with no correction to a lone defect. Inside the oxide that density favours smaller charges, lowers a positive defect's levels and raises a negative one's. No value has vibrations or temperature.", "known_errors": "Against 10 measured barriers for electrons, in stacks with stoichiometric interfaces, HSE06 was 1.34 eV off on average (42% of their size), mostly too low. That failed our check, as it did no better between like cases than predicting no change. Against 8 measured barriers for electrons, in stacks with oxidised interfaces, HSE06 was 0.80 eV off on average (25% of their size), mostly too low. That failed our check, as it did no better between like cases than predicting no change. A defect's shift of the barrier had the measured sign in 9 of 9 cases in HSE06, as a median over sites, though 7 of those medians were under 0.1 eV. No formation energy or size of a shift was checked. Where this model's barriers differ from a real gate's, a defect inside the oxide can take another charge there, and its energy differs by about its charge times that. In r²SCAN, doubling the cell's area (at one k-point) lowered the formation energies of charged defects inside the oxide by 0.07 to 0.21 eV in HfO₂ (four cases, averaging 3.5% of their mean size) and by 0.4 to 0.5 eV in SiO₂ (three, 23%). It moved two in amorphous Al₂O₃ by −0.1 and +0.7 eV, the second of which had rebuilt the small cell's glass, and two at an interface by up to 0.06 eV. A harder search, from other random starts, agreed within 0.02 eV in 22 of 23 sampled cases, and lowered one O vacancy in a glass by 1.4 eV (23%). Both used only PET-MAD. Further starts from another learned potential lowered 5 of 50 cases by over 0.1 eV, by a median of 0.4 eV (19%) and up to 4.8, and the method says whether this case had those. No search annealed, so a lower form can still be missed, above all in a glass.", "notes": ["In HSE06 and r²SCAN the bonding also changed over 5 Å from the defect (O138–Hf153 and Hf153–O174), which is particular to this model, and the bands' shifts include that dipole. Atoms there moved by up to 1.1 Å, so in another cell the energy could differ by half an eV or more.", "The clean oxide has filled states of its own in its gap, 0.6 eV under the Fermi level in r²SCAN."], "conventions": "A formation energy exchanges atoms with double hcp La and hcp Hf. A solid element has its r²SCAN structure and no spin, and a hybrid's energy for a metal is a doubtful zero. Edges and peaks count from the Fermi level, and the near atoms' places from the defect, with z rising through the oxide from interface 1 to 2. The barrier runs from the Fermi level to the oxide's conduction edge, and HSE06's is for its own relaxed stack. The bands' shift fades towards a far electrode because the two are shorted. A peak is one in the density of Kohn–Sham states on the oxide's atoms near the defect, between −5 and +2.8 eV, and isn't a charge transition level. An orbital of both spins that lay wholly on those atoms would count as two states. The defect's charge state counts from the clean site, and is inferred from the count of electrons, the spin and the electrode's gain of Bader electrons, where those agree. Other charge states are given if they were found within 0.7 eV in r²SCAN, or 0.35 in HSE06. The electrode's gain is a tenth to four fifths of the charge, since the oxide's polarisation offsets part of it, and its outer layer can take part.", "the_site_in_the_clean_stack_in_r²SCAN": [{"atom": "Hf155", "bonds_angstrom": ["O 2.06", "O 2.07", "O 2.08", "O 2.09", "O 2.10", "O 2.16"], "bader_charge": 2.7}], "inferred_charge_state": {"HSE06": "−1", "LAK": "−1", "r²SCAN": "−1"}, "agreement_of_the_functionals": {"formation_energy": "the same sign in all, with a spread of 0.40 eV, or 24% of its mean size"}, "relaxed_structure": {"HSE06": {"bonds_angstrom": {"La289": {"O163": 2.28, "O151": 2.33, "O123": 2.58, "O167": 2.65, "O152": 2.78, "O141": 2.9, "O145": 3.08}}, "new_bonds_between_host_atoms_angstrom": {"Hf133–O145": 2.28, "O137–Hf158": 2.29, "O138–Hf153": 2.04, "Hf153–O174": 2.32}, "broken_bonds_angstrom": {"N101–Hf129": 3.07, "O125–Hf129": 3.1, "O126–Hf136": 3.14, "Hf153–O169": 3.27}, "largest_move_of_a_host_atom_angstrom": {"within 5 Å": 1.22, "beyond": 1.11}, "near_atoms_angstrom": {"La289": [0.0, 0.0, 0.0], "O163": [-0.69, -1.31, 1.73], "O151": [-2.11, -0.95, -0.3], "O123": [-1.02, 0.97, -2.16], "O167": [0.58, 1.48, 2.12], "O152": [2.62, -0.92, -0.11], "O141": [-2.27, 1.79, -0.22], "O145": [0.66, 2.99, -0.36], "O139": [1.21, -1.86, -2.45], "O175": [1.78, -1.2, 2.67], "Hf129": [-1.04, 2.96, -1.53], "Hf136": [-3.12, 0.4, -1.5], "Hf159": [-2.52, -2.2, 1.28], "Hf157": [1.97, 2.87, 1.25], "O148": [1.2, -3.49, -0.24], "O171": [-2.25, 1.62, 2.49], "O142": [3.34, 1.8, -0.22]}}, "r²SCAN": {"bonds_angstrom": {"La289": {"O163": 2.29, "O151": 2.34, "O123": 2.58, "O167": 2.71, "O152": 2.75, "O141": 2.93, "O145": 3.13}}, "new_bonds_between_host_atoms_angstrom": {"Hf133–O145": 2.27, "O137–Hf158": 2.3, "O138–Hf153": 2.05, "Hf153–O174": 2.32}, "broken_bonds_angstrom": {"N101–Hf129": 3.04, "O125–Hf129": 3.06, "O126–Hf136": 3.12, "Hf153–O169": 3.23}, "largest_move_of_a_host_atom_angstrom": {"within 5 Å": 1.23, "beyond": 1.11}}}, "other_minima_without_the_electronic_search": {"HSE06": [{"eV_higher": 0.09, "bonded_to": "six O"}], "r²SCAN": [{"eV_higher": 0.03, "bonded_to": "six O"}, {"eV_higher": 0.07, "bonded_to": "five O"}]}, "electrons": {"HSE06": {"oxide_edges_nearest_the_defect_in_the_clean_stack_eV": {"valence": -4.62}, "those_edges_as_the_layer_of_defects_shifts_them_eV": {"valence": -4.44, "conduction": 1.25}, "peaks_that_it_adds_in_that_gap": "none found", "bader_electrons_gained_by_the_electrode": -0.51, "bader_charges": {"La289": 2.26, "O163": -1.34, "O151": -1.35, "O123": -1.4, "O167": -1.41, "O152": -1.4, "O141": -1.39}, "their_changes_from_the_clean_stack": {"O163": 0.03, "O151": 0.0, "O123": -0.04, "O167": 0.0, "O152": -0.03, "O141": 0.0}, "spin_on_the_near_atoms_muB": 0.0, "shift_of_the_oxide's_bands_eV_by_distance_from_that_interface": {"6 Å": 0.19, "9 Å": 0.24, "12 Å": 0.23, "14 Å": 0.15, "17 Å": 0.09}}, "LAK": {"oxide_edges_nearest_the_defect_in_the_clean_stack_eV": {"valence": -3.97}, "those_edges_as_the_layer_of_defects_shifts_them_eV": {"valence": -3.8, "conduction": 1.0}, "peaks_that_it_adds_in_that_gap": "none found", "bader_electrons_gained_by_the_electrode": -0.53, "bader_charges": {"La289": 2.23, "O163": -1.34, "O151": -1.35, "O123": -1.39, "O167": -1.41, "O152": -1.4, "O141": -1.39}, "their_changes_from_the_clean_stack": {"O163": 0.04, "O151": 0.0, "O123": -0.04, "O167": 0.0, "O152": -0.03, "O141": 0.0}, "spin_on_the_near_atoms_muB": 0.0, "shift_of_the_oxide's_bands_eV_by_distance_from_that_interface": {"6 Å": 0.17, "9 Å": 0.26, "12 Å": 0.24, "14 Å": 0.16, "17 Å": 0.1}}, "r²SCAN": {"oxide_edges_nearest_the_defect_in_the_clean_stack_eV": {"valence": -3.81}, "those_edges_as_the_layer_of_defects_shifts_them_eV": {"valence": -3.65, "conduction": 0.93}, "peaks_that_it_adds_in_that_gap": "none found", "bader_electrons_gained_by_the_electrode": -0.49, "bader_charges": {"La289": 2.22, "O163": -1.31, "O151": -1.33, "O123": -1.37, "O167": -1.38, "O152": -1.38, "O141": -1.36}, "their_changes_from_the_clean_stack": {"O163": 0.04, "O151": 0.0, "O123": -0.05, "O167": 0.0, "O152": -0.04, "O141": 0.0}, "spin_on_the_near_atoms_muB": 0.0, "shift_of_the_oxide's_bands_eV_by_distance_from_that_interface": {"6 Å": 0.16, "9 Å": 0.24, "12 Å": 0.23, "14 Å": 0.15, "17 Å": 0.09}}}, "run_times": ["search of the defect's forms with the learned potential PET-MAD (288 atoms): 411 s on 16 vCPUs (AMD EPYC).", "relaxation with r²SCAN, 2 runs (288 atoms): 193 to 1,867 s each on 16 vCPUs (AMD EPYC, Intel Xeon 6975P-C).", "single point with r²SCAN, 5 runs (288 atoms): 371 to 2,676 s each on 32 vCPUs (AMD EPYC, AMD EPYC 9755, Intel Xeon).", "relaxation with r²SCAN, 6 runs (288 atoms): 624 to 2,642 s each on 32 vCPUs (AMD EPYC, AMD EPYC 9755, Intel Xeon).", "relaxations with a learned potential, and not DFT (288 atoms): 12 s on one shared H100.", "single point with HSE06, 2 runs (288 atoms): 215 to 234 s each on one H200.", "relaxation with HSE06 (288 atoms): 38 s on one H200.", "relaxation with HSE06, 2 runs (288 atoms): 1,818 to 4,510 s each on 60 vCPUs (AMD EPYC, Intel Xeon).", "single point with HSE06, 2 runs (288 atoms): 257 to 258 s each on one H100.", "relaxation with HSE06 (288 atoms): 68 s on one H100.", "single point with LAK, 3 runs (288 atoms): 1,003 to 3,477 s each on 32 vCPUs (AMD EPYC 9755, Intel Xeon)."]}